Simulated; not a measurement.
{"formula": "Ca2ScAu2", "space_group": "P4/mbm", "property": "Mössbauer parameters", "of": {"nucleus": "197Au"}, "method": {"name": "r²SCAN", "program": "dft", "known_error": "Those of linear gold(I) were 11 to 38% too small, and those of square-planar gold(III) up to 1.9 mm/s off, most of all where the measured one is near zero."}, "notes": ["Spin–orbit coupling is left out, which can move the gradients at and beside Au. In our tests it moved some heavy elements' by next to nothing, and Bi's in Bi₂Se₃ by over half.", "The line was fitted to shifts from −1.47 to +2.45 mm/s, so one outside that range may be further off."], "values": {"sites": {"Au": {"isomer_shift_mm_per_s": null, "quadrupole_splitting_mm_per_s": -0.79, "Vzz_1e21_V_per_m2": -7.39, "asymmetry": 0.24, "Vzz_axis": "at right angles to c (towards a neighbouring Au)"}}}, "structure": {"cell": {"a": 7.475, "c": 4.452}, "sites": [["Ca", "4g", 0.1669, 0.6669, 0], ["Sc", "2b", 0, 0, 0.5], ["Au", "4h", 0.3619, 0.8619, 0.5]], "relaxed_in": "r²SCAN", "starting_structure": "a calculated one from the Alexandria database"}, "ground_state": {"method": "r²SCAN", "program": "dft", "energy_above_hull_meV_per_atom": 86, "magnetic_order": "none"}, "notes_on_the_results": {"notes": ["The parameters are for atoms at rest. Velocities are for the γ ray of 77.3 keV. The splitting has the sign of eQVzz, for the ground level's tabulated quadrupole moment Q of +547 mb (Stone, IAEA, INDC(NDS)-0833, 2021).", "At Au the isomer shift comes out as +7.06 mm/s.", "By Löwdin's projections in the DFT code, Au's d orbitals hold 9.66 electrons, and dxy + dx²−y² − (dxz + dyz)/2 − dz² is −0.02, with z along the axis of Vzz. These counts move charge from anions to cations, so they compare only between sites with like neighbours, and to about 0.03 electron. A positive imbalance makes Vzz more positive, but uneven p orbitals, which aren't counted, often outweigh it.", "The isomer shift is against a source in Pt, from the density at the nucleus by a straight line that is fitted to the measured shifts of 12 sites. It misses those by nearly a fifth of their range, so the shift isn't given as a value."]}, "run_times": {"this_property": ["r²SCAN single point with electric field gradients (10 atoms, 1,536 k-points): 82 s on 4 vCPUs (Intel Xeon).", "r²SCAN single point with electric field gradients on a coarser k-mesh as a check (10 atoms, 720 k-points): 66 s on 4 vCPUs (Intel Xeon).", "r²SCAN single point (10 atoms, 350 k-points): 31 s on 4 vCPUs (Intel Xeon).", "Together these used 12 vCPU-minutes."]}}